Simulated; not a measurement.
{"formula": "Li3GeF7", "space_group": "Cm", "property": "Bader charges", "method": {"name": "r²SCAN, with Bader's analysis of the density", "program": "our DFT code", "known_error": "In our tests on over 100 crystals, our DFT code's and VASP's mean charges of an element differed by 0.01 e in the median, and by about 0.3 e at most, in perchlorates, where our DFT code's match a calculation with all the electrons."}, "notes": ["Sites are numbered by element in the order of the structure's list, and are given only where an element's atoms differ by 0.05 e or more.", "A Bader charge is not an oxidation state: in a salt it's usually smaller, and in an alloy it also counts how the atoms share the space.", "Our own script averages the atoms' charges, and gives any maximum of the density on a bond between two like atoms of a non-metal or metalloid to those atoms.", "The remaining notes are on the crystal's structure and ground state.", "The gap of a halide in r²SCAN is typically 25 to 35% too narrow, by our tests."], "structure": {"cell": {"a": 6.927, "b": 7.393, "c": 5.07, "beta": 103.28}, "sites": [["Li", "2a", 0, 0, 0], ["Li", "4b", 0.136, 0.2232, 0.6466], ["Ge", "2a", 0.5023, 0, 0.074], ["F", "2a", 0.0397, 0, 0.6592], ["F", "2a", 0.2721, 0, 0.1736], ["F", "2a", 0.7272, 0, 0.9491], ["F", "4b", 0.099, 0.3259, 0.3106], ["F", "4b", 0.4154, 0.1758, 0.8216]], "relaxed_in": "r²SCAN", "starting_structure": "a calculated one from the Alexandria database"}, "values": {"mean_charges_e": {"Li": 0.92, "Ge": 2.82, "F": -0.8}, "charges_of_unlike_sites_e": {"F1": -0.89, "F2": -0.77, "F3": -0.79, "F4": -0.77, "F5": -0.79}, "mean_basin_volumes_Å3": {"Li": 3.3, "Ge": 5.4, "F": 15.9}}, "ground_state": {"method": "r²SCAN", "program": "our DFT code", "energy_above_hull_meV_per_atom": 72, "magnetic_order": "none"}, "run_times": {"this_property": ["Our DFT code, r²SCAN single point with Bader charges (11 atoms, 320 k-points): 32 s on 4 vCPUs (Intel Xeon)."]}}